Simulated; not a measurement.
{"formula": "Mg6Sn2Si", "space_group": "Immm", "property": "band gap", "method": {"name": "HSE06, without phonons or spin–orbit coupling, but for the values that name the coupling", "program": "dft"}, "notes": ["The change that spin–orbit coupling makes to the gap is from HSE06 made self-consistent with it.", "In our tests on 16 gaps under 4 eV, HSE06 with the coupling was 0.2 eV narrower than measured on average, and it can be 1 eV narrower in an ionic crystal.", "Coordinates of k are in the reciprocal axes of the conventional cell."], "structure": {"cell": {"a": 4.684, "b": 6.629, "c": 14.027}, "sites": [["Mg", "4g", 0, 0.2629, 0], ["Mg", "8l", 0, 0.2428, 0.3399], ["Sn", "4i", 0, 0, 0.1662], ["Si", "2c", 0.5, 0.5, 0]], "relaxed_in": "r²SCAN", "starting_structure": "a calculated one from the Materials Project"}, "values": {"band_gap_eV": 0.34, "gap_type": "indirect", "valence_top_at": "Γ", "conduction_bottom_at": "zone-boundary point k = (0, 0, 1)", "least_direct_gap_eV": 0.48, "least_direct_gap_at": "zone-boundary point k = (0, 0, 1)", "band_gap_with_spin_orbit_eV": 0.23, "least_direct_gap_with_spin_orbit_eV": 0.48}, "ground_state": {"method": "r²SCAN", "program": "dft", "energy_above_hull_meV_per_atom": 11, "band_gap_eV": 0.29, "band_gap_with_spin_orbit_eV": 0.2, "magnetic_order": "none"}, "notes_on_the_results": {"on_the_method": {"known_error": "In our tests on 27 semiconductors to which it gave under 1 eV, HSE06 missed the measured gap by 0.2 eV on average."}}, "run_times": {"this_property": ["HSE06 single point with band energies, 2 runs (9 atoms, 72 k-points): 18 s (bands at 3 k-points) and 30 s (bands at 4 k-points) on 16 vCPUs (AMD EPYC).", "HSE06 single point (9 atoms, 16 k-points): 7 s on 16 vCPUs (AMD EPYC).", "HSE06+SOC single point (9 atoms, 16 k-points): 32 s on 16 vCPUs (AMD EPYC).", "Together these used 23 vCPU-minutes."]}}